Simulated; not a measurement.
{"formula": "GeSi", "space_group": "F-43m", "property": "quasiparticle band gap", "method": {"name": "G₀W₀ from r²SCAN, without phonons or spin–orbit coupling, but for the values that name the coupling", "program": "dft", "known_error": "In our tests on 44 semiconductors without heavy atoms, none an oxide, G₀W₀ from r²SCAN missed the measured band gap by 0.15 eV on average, and was more often too wide."}, "notes": ["Those differ slightly, which adds to the error of any difference between the runs, and can by itself fail a check.", "For the gap with spin–orbit coupling, each band edge is moved as the coupling moves it in r²SCAN.", "The DFT code gives the quasiparticle levels, and our own scripts extrapolate them in plane waves and k-points and interpolate them onto a denser mesh of k-points.", "Coordinates of k are in the reciprocal axes of the conventional cell."], "values": {"band_gap_eV": 1.25, "gap_type": "indirect", "valence_top_at": "Γ", "conduction_bottom_at": "near k = (0.81, 0, 0)", "least_direct_gap_eV": 2.61, "least_direct_gap_at": "Γ", "numerical_error_eV": 0.06, "quasiparticle_weight_at_valence_top": 0.78, "quasiparticle_weight_at_conduction_bottom": 0.79, "gap_between_the_same_states_in_r²SCAN_eV": 0.78, "gap_between_the_same_states_with_bare_exchange_eV": 5.3, "band_gap_with_spin_orbit_eV": 1.19, "least_direct_gap_with_spin_orbit_eV": 2.56}, "measured": ["Measured on Si0.5Ge0.5 (alloy, amorphous): optical gap 1.43 eV (film, hydrogenated a-Si,Ge:H, about 50 at.% Ge, magnetron sputtered, Tauc plot)."], "structure": {"cell": {"a": 5.545}, "sites": [["Ge", "4a", 0, 0, 0], ["Si", "4c", 0.25, 0.25, 0.25]], "relaxed_in": "r²SCAN", "starting_structure": "a calculated one from the Materials Project"}, "ground_state": {"method": "r²SCAN", "program": "dft", "energy_above_hull_meV_per_atom": 13, "band_gap_eV": 0.78, "magnetic_order": "none"}, "notes_on_the_results": {"notes": ["On 512 k-points, with the screening and the empty bands cut off at 100 eV, G₀W₀'s gap is an unconverged 1.06 eV. Extrapolating the mesh, from 128 and 512 points, changes that by +0.01 eV. Extrapolating the basis, by runs with harder PAW files and cutoffs of up to 600 eV on a coarser mesh, changes it by +0.19 eV. An edge lies between the mesh's points, where the correction is interpolated. The numerical error is about ±0.06 eV, mostly from the basis."]}, "run_times": {"this_property": ["G₀W₀@r²SCAN quasiparticle energies with their ground state, 3 runs (2 atoms, 106 bands, 100 eV screening cutoff): from 4 s (2×2×2 k-mesh) to 17 s (8×8×8 k-mesh) on 4 vCPUs (AMD EPYC), summing to 27 s.", "G₀W₀@r²SCAN quasiparticle energies with their ground state, 3 runs (2 atoms, 2×2×2 k-mesh): from 7 s (415 bands, 260 eV screening cutoff) to 85 s (1,432 bands, 600 eV screening cutoff) on 4 vCPUs (AMD EPYC), summing to 2.0 min.", "r²SCAN single point with band energies, 2 runs (2 atoms, 8×8×8 k-mesh): 2 s (bands at 2 k-points) and 3 s (bands at 24 k-points) on 4 vCPUs.", "r²SCAN+SOC single point with band energies (2 atoms, 7×7×7 k-mesh, with a search for the band edges over many further k-points): 4 s on 4 vCPUs (AMD EPYC 9R45).", "Together these used 10 vCPU-minutes."]}}